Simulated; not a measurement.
{"formula": "Sc8InAl2", "space_group": "Immm", "property": "electric field gradients and quadrupole couplings", "method": {"name": "r²SCAN", "program": "dft", "known_error": "In our tests on 74 crystals, none a known magnet or with a U, 83 quadrupole couplings lay typically 10% from the measured ones, but small ones can be far off, and in four salts with nearly degenerate d orbitals Fe's Mössbauer splittings were mostly 1.6 to 3 times too large."}, "notes": ["The gradients are for atoms at rest. Vzz is the tensor's principal value of largest size. A coupling is the size of eQVzz/h, for the isotope's tabulated quadrupole moment Q (Stone, IAEA, INDC(NDS)-0833, 2021). A site's number counts its element's sites in the structure's order.", "Spin–orbit coupling is left out, which can move the gradients at and beside In. In our tests it moved some heavy elements' by next to nothing, and Bi's in Bi₂Se₃ by over half.", "The gradients are those of the magnetic state, whose order, uneven filling of the orbitals or slight distortion can give a site a gradient or an asymmetry that the structure's symmetry forbids. Where it makes a site's atoms differ, the largest is given. An NQR line leaves out the hyperfine field of that order, which would split it.", "The remaining notes are on the crystal's structure and ground state.", "r²SCAN can give a metal moments that are too large, or that the real one lacks, and can choose the wrong order."], "caution": "Some of these results are doubtful; see the notes after them.", "structure": {"cell": {"a": 4.708, "b": 7.562, "c": 14.042}, "sites": [["Sc", "4g", 0, 0.3011, 0], ["Sc", "4i", 0, 0, 0.1514], ["Sc", "8l", 0, 0.2155, 0.3429], ["In", "2b", 0, 0.5, 0.5], ["Al", "4j", 0.5, 0, 0.3078]], "relaxed_in": "r²SCAN", "starting_structure": "a calculated one from the Alexandria database"}, "values": {"sites": {"Sc1": {"Vzz_1e21_V_per_m2": -2.83, "asymmetry": 0.04, "isotope": "45Sc", "quadrupole_coupling_size_MHz": 15.1, "highest_NQR_line_MHz": 3.23}, "Sc2": {"Vzz_1e21_V_per_m2": 0.29, "asymmetry": 0.39, "isotope": "45Sc", "quadrupole_coupling_size_MHz": 1.54, "highest_NQR_line_MHz": 0.325}, "Sc3": {"Vzz_1e21_V_per_m2": 2.19, "asymmetry": 0.0, "isotope": "45Sc", "quadrupole_coupling_size_MHz": 11.7, "highest_NQR_line_MHz": 2.5}, "In": {"Vzz_1e21_V_per_m2": -2.13, "asymmetry": 0.43, "isotope": "115In", "quadrupole_coupling_size_MHz": 39.8, "highest_NQR_line_MHz": 6.54}, "Al": {"Vzz_1e21_V_per_m2": 1.62, "asymmetry": 0.89, "Vzz_axis": "along b", "isotope": "27Al", "quadrupole_coupling_size_MHz": 5.73, "highest_NQR_line_MHz": 1.54}}}, "ground_state": {"method": "r²SCAN", "program": "dft", "energy_above_hull_meV_per_atom": 80, "magnetic_order": "antiferromagnetic"}, "notes_on_the_results": {"notes": ["By Löwdin's projections, Al's p orbital along the axis of Vzz holds 0.95 electrons, and the two across it 1.02 each on average. These counts move charge from anions to cations, so they compare only between sites with like neighbours, and to about 0.03 electron. In our tests an imbalance of under 0.2 electron followed the gradient poorly.", "At Sc1, Sc2, Sc3 and In, a coarser mesh of k-points may change the gradient by up to a quarter, or by 0.04 × 10²¹ V/m² where it is small.", "Where the asymmetry is near 1, Vzz's sign and axis say little."]}, "run_times": {"this_property": ["r²SCAN single point with electric field gradients, 2 runs (22 atoms, spin-polarised): 56 s (192 k-points) and 85 s (392 k-points) on 16 vCPUs (AMD EPYC).", "r²SCAN single point (22 atoms, 216 k-points, spin-polarised): 67 s on 16 vCPUs (AMD EPYC).", "Together these used 55 vCPU-minutes."]}}